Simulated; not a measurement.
{"formula": "LaMoB3", "space_group": "P2_1/m", "property": "electric field gradients and quadrupole couplings", "method": {"name": "r²SCAN", "program": "dft", "known_error": "In our tests on 74 crystals, 83 quadrupole couplings of various elements lay typically 10% from the measured ones, and within 25% four times in five, though small ones can be far off."}, "notes": ["The gradients are for atoms at rest. Vzz is the tensor's principal value of largest size. A coupling is the size of eQVzz/h, for the isotope's tabulated quadrupole moment Q (Stone, IAEA, INDC(NDS)-0833, 2021). A site's number counts its element's sites in the structure's order."], "caution": "Some of these results are doubtful; see the notes after them.", "values": {"sites": {"La": {"Vzz_1e21_V_per_m2": -30.3, "asymmetry": 0.23, "isotope": "139La", "quadrupole_coupling_size_MHz": 151, "highest_NQR_line_MHz": 32.2}, "Mo": {"Vzz_1e21_V_per_m2": -3.07, "asymmetry": 0.28, "isotope": "95Mo", "quadrupole_coupling_size_MHz": 1.63, "highest_NQR_line_MHz": 0.483}, "B1": {"Vzz_1e21_V_per_m2": 1.2, "asymmetry": 0.02, "Vzz_axis": "at 73° to its shortest bond (to B)", "isotope": "11B", "quadrupole_coupling_size_MHz": 1.18, "highest_NQR_line_MHz": 0.59}, "B2": {"Vzz_1e21_V_per_m2": 0.25, "asymmetry": 0.96, "Vzz_axis": "at 65° to its shortest bond (to B)", "isotope": "11B", "quadrupole_coupling_size_MHz": 0.244, "highest_NQR_line_MHz": 0.14}, "B3": {"Vzz_1e21_V_per_m2": 0.39, "asymmetry": 0.69, "Vzz_axis": "at 65° to its shortest bond (to B)", "isotope": "11B", "quadrupole_coupling_size_MHz": 0.383, "highest_NQR_line_MHz": 0.206}}}, "structure": {"cell": {"a": 5.671, "b": 3.175, "c": 7.051, "beta": 105.76}, "sites": [["La", "2e", 0.1507, 0.25, 0.1931], ["Mo", "2e", 0.3216, 0.25, 0.7091], ["B", "2e", 0.5633, 0.25, 0.0321], ["B", "2e", 0.5872, 0.25, 0.506], ["B", "2e", 0.9185, 0.25, 0.5056]], "relaxed_in": "r²SCAN", "starting_structure": "a guess, made by putting other elements into another crystal's structure, and relaxing or resizing it with learned potentials"}, "ground_state": {"method": "r²SCAN", "program": "dft", "energy_above_hull_meV_per_atom": 73, "magnetic_order": "none"}, "notes_on_the_results": {"notes": ["By Löwdin's projections, B1's p orbital along the axis of Vzz holds 0.75 electrons, and the two across it 0.89 each on average; B2's p orbital along the axis of Vzz holds 0.79 electrons, and the two across it 0.84 each on average; B3's p orbital along the axis of Vzz holds 0.78 electrons, and the two across it 0.85 each on average. These counts move charge from anions to cations, so they compare only between sites with like neighbours, and to about 0.03 electron. In our tests an imbalance of under 0.2 electron followed the gradient poorly.", "At La and Mo, a coarser mesh of k-points may change the gradient by up to a quarter, or by 0.04 × 10²¹ V/m² where it is small.", "Where the asymmetry is near 1, Vzz's sign and axis say little."]}, "run_times": {"this_property": ["r²SCAN single point with electric field gradients, 2 runs (10 atoms): 13 s (1,496 k-points) and 28 s (3,240 k-points) on 16 vCPUs (AMD EPYC).", "r²SCAN single point (10 atoms, 720 k-points): 11 s on 16 vCPUs (AMD EPYC).", "Together these used 14 vCPU-minutes."]}}